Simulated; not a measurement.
{"series": "Core levels after a step on several surfaces: Hf(NEtMe)₄ binds at X–H and loses NEtMe as HNEtMe", "what_changes": "the surface", "about": "These values are gathered from the members' own records, and the series may have further members that aren't given here. A pair of members is compared in the methods that have both. The methods disagree on it if two put it in opposite orders, each by more than any stated margin, and it's otherwise too close to tell if one is within that margin. Signs are counted likewise. A percentage is null where the mean size is within the margin. Agreement between methods doesn't show that they're right.", "quantities": [{"quantity": "Hf 4f7/2 binding energy from the clean face's vacuum level, in eV", "methods_and_checks": ["Plane-wave PAW DFT in VASP 6.6.1, as the difference of total energies with and without a core hole, corrected on a surface for the hole's periodic images. Each functional takes the same structure, which r²SCAN+rVV10 in our DFT code relaxed, mostly from a learned potential's proposal. Each element's binding energies are tied to one measured line, so the functionals' agreement on their size shows little, and it's their changes between members that test them. The runs have a frozen core, and on our test molecules r²SCAN's 2p shifts of Al, Si, P and S were on average 6 to 7% larger than all-electron PySCF's, by up to 0.6 eV, and some metals' were off by as large a share or more. A small shift whose initial- and final-state parts nearly cancel can be off by a larger one. A member with unlike atoms of an element gives the sort that its note names. Unless the quantity names an element, that atom can be of another element from one member to the next, as the one that binds comes first. Outside metals each face has its own zero, its vacuum level, so a change of binding energy between faces includes that of their potentials, and spectra wouldn't show it as it stands. Members can differ in their site and coverage, and their own records have the known errors."], "members": [{"member": "AlN(10-10), with one NH₂ on each top Al and one H on each top N", "note": "4f7/2 of Hf in C9H24HfN3, bonded to 3 N, and to 2 N of the surface; its sort is unchecked against measurements", "r²SCAN": 19.07, "HSE06": 19.03, "PBEsol": 18.72}, {"member": "Ge(100)-(2×1), with one H on each dimer atom", "note": "4f7/2 of Hf in C9H24HfN3, bonded to 3 N, and to Ge of the surface; its sort is unchecked against measurements", "r²SCAN": 19.98, "HSE06": 19.91, "PBEsol": 19.7}, {"member": "Ge(100)-(2×1), with one OH and one H on each dimer, and every OH on the same side of the row", "note": "4f7/2 of Hf in C9H24HfN3, bonded to 3 N, and to O of the surface; its sort is unchecked against measurements", "r²SCAN": 19.96, "HSE06": 19.95, "PBEsol": 19.66}, {"member": "Si(100)-(2×1), with one H on each dimer atom", "note": "4f7/2 of Hf in C9H24HfN3, bonded to 3 N, and to Si of the surface; its sort is unchecked against measurements", "r²SCAN": 20.04, "HSE06": 19.99, "PBEsol": 19.78}, {"member": "Si(100)-(2×1), with one NH₂ and one H on each dimer, and every NH₂ on the same side of the row", "note": "4f7/2 of Hf in C9H24HfN3, bonded to 3 N, and to 2 N of the surface; its own record has a doubt; its sort is unchecked against measurements. Its energy was slow to settle, probably as electrons drifted into a level that the hole pulls down, so every functional's value may include some or all of that transfer.", "HSE06": 19.27, "PBEsol": 18.98}, {"member": "Si(100)-(2×1), with one OH and one H on each dimer, and every OH on the same side of the row", "note": "4f7/2 of Hf in C9H24HfN3, bonded to 3 N, and to O of the surface; its own record has a doubt; its sort is unchecked against measurements. Its energy was slow to settle, probably as electrons drifted into a level that the hole pulls down, so every functional's value may include some or all of that transfer.", "PBEsol": 19.75}, {"member": "Si(111), with one H on each top Si atom", "note": "4f7/2 of Hf in C9H24HfN3, bonded to 3 N, and to Si of the surface; its sort is unchecked against measurements", "r²SCAN": 20.3, "HSE06": 20.24, "PBEsol": 20.04}, {"member": "Si₀.₅Ge₀.₅(100)-(2×1), with one H on each dimer atom", "note": "4f7/2 of Hf in C9H24HfN3, bonded to 3 N, and to Si of the surface; its sort is unchecked against measurements", "r²SCAN": 20.01, "HSE06": 19.96, "PBEsol": 19.75}, {"member": "amorphous SiO₂ with 4.1 OH per nm²", "note": "4f7/2 of Hf in C9H24HfN3, bonded to 3 N, and to O of the surface; its sort is unchecked against measurements", "r²SCAN": 21.19, "HSE06": 21.2, "PBEsol": 20.87}, {"member": "chlorinated α-Al₂O₃(0001), with 5.1 terminal Cl and 5.1 bridging OH per nm²", "note": "4f7/2 of Hf in C9H24HfN3, bonded to 3 N, and to 2 Cl and O of the surface; its own record has a doubt; its sort is unchecked against measurements", "r²SCAN": 23.7, "HSE06": 23.75, "PBEsol": 23.2}, {"member": "hydroxylated bixbyite In₂O₃(111), with 3.4 bridging OH per nm²", "note": "4f7/2 of Hf in C9H24HfN3, bonded to 3 N, and to 2 O of the surface; its sort is unchecked against measurements", "r²SCAN": 19.37, "HSE06": 19.31, "PBEsol": 19.19}, {"member": "hydroxylated hexagonal La₂O₃(0001), with 10.0 OH per nm²", "note": "4f7/2 of Hf in C9H24HfN3, bonded to 3 N, and to 2 O of the surface; its own record has a doubt; its sort is unchecked against measurements. Its energy was slow to settle, as La₂O₃'s is without a hole too.", "r²SCAN": 18.8, "HSE06": 18.8, "PBEsol": 18.51}, {"member": "hydroxylated monoclinic HfO₂(-111), with 2.3 terminal OH and 2.3 bridging OH per nm²", "note": "4f7/2 of Hf in C9H24HfN3, bonded to 3 N, and to 2 O of the surface; its sort is unchecked against measurements", "r²SCAN": 20.63, "HSE06": 20.62, "PBEsol": 20.32}, {"member": "hydroxylated monoclinic HfO₂(001), with 7.6 bridging OH per nm²", "note": "4f7/2 of Hf in C9H24HfN3, bonded to 3 N, and to 3 O of the surface; its sort is unchecked against measurements", "r²SCAN": 20.64, "HSE06": 20.64, "PBEsol": 20.28}, {"member": "hydroxylated monoclinic ZrO₂(-111), with 2.3 terminal OH, 2.3 bridging OH and 2.3 H₂O per nm²", "note": "4f7/2 of Hf in C9H24HfN3, bonded to 3 N, and to 3 O of the surface; its own record has a doubt; its sort is unchecked against measurements", "r²SCAN": 20.5, "HSE06": 20.51, "PBEsol": 20.15}, {"member": "hydroxylated monoclinic ZrO₂(-111), with 4.5 bridging OH per nm²", "note": "4f7/2 of Hf in C9H24HfN3, bonded to 3 N, and to 2 O of the surface; its sort is unchecked against measurements", "r²SCAN": 20.09, "HSE06": 20.07, "PBEsol": 19.82}, {"member": "hydroxylated wurtzite ZnO(10-10), with 3.0 terminal OH, 3.0 bridging OH and 3.0 H₂O per nm²", "note": "4f7/2 of Hf in C9H24HfN3, bonded to 3 N, and to 2 O of the surface; its sort is unchecked against measurements", "r²SCAN": 19.89, "HSE06": 19.94, "PBEsol": 19.54}, {"member": "hydroxylated α-Al₂O₃(0001), with 15.3 bridging OH per nm²", "note": "4f7/2 of Hf in C9H24HfN3, bonded to 3 N, and to 3 O of the surface; its own record has a doubt; its sort is unchecked against measurements", "r²SCAN": 19.39, "HSE06": 19.37, "PBEsol": 19.05}, {"member": "hydroxylated α-Al₂O₃(0001), with 5.1 terminal OH and 5.1 bridging OH per nm²", "note": "4f7/2 of Hf in C9H24HfN3, bonded to 3 N, and to O of the surface; its sort is unchecked against measurements", "r²SCAN": 19.94, "HSE06": 19.92, "PBEsol": 19.6}, {"member": "hydroxylated β-Ga₂O₃(010), with 5.8 terminal OH and 5.8 bridging OH per nm²", "note": "4f7/2 of Hf in C9H24HfN3, bonded to 3 N, and to 3 O of the surface; its sort is unchecked against measurements", "r²SCAN": 20.01, "HSE06": 20.03, "PBEsol": 19.65}, {"member": "α-cristobalite SiO₂(101) with 4.9 NH₂ per nm²", "note": "4f7/2 of Hf in C9H24HfN3, bonded to 3 N, and to 2 N of the surface; its sort is unchecked against measurements", "r²SCAN": 19.62, "HSE06": 19.62, "PBEsol": 19.32}, {"member": "α-cristobalite SiO₂(101) with 4.9 single silanols per nm²", "note": "4f7/2 of Hf in C9H24HfN3, bonded to 3 N, and to 2 O of the surface; its own record has a doubt; its sort is unchecked against measurements", "r²SCAN": 20.91, "HSE06": 20.92, "PBEsol": 20.6}, {"member": "β-Si₃N₄(0001) with 6.0 NH₂ and 6.0 NH per nm²", "note": "4f7/2 of Hf in C9H24HfN3, bonded to 3 N, and to 2 N of the surface; its sort is unchecked against measurements", "r²SCAN": 19.25, "HSE06": 19.24, "PBEsol": 18.94}]}, {"quantity": "N 1s binding energy from the clean face's vacuum level, in eV", "methods_and_checks": ["Plane-wave PAW DFT in VASP 6.6.1, as the difference of total energies with and without a core hole, corrected on a surface for the hole's periodic images. Each functional takes the same structure, which r²SCAN+rVV10 in our DFT code relaxed, mostly from a learned potential's proposal. Each element's binding energies are tied to one measured line, so the functionals' agreement on their size shows little, and it's their changes between members that test them. The runs have a frozen core, and on our test molecules r²SCAN's 2p shifts of Al, Si, P and S were on average 6 to 7% larger than all-electron PySCF's, by up to 0.6 eV, and some metals' were off by as large a share or more. A small shift whose initial- and final-state parts nearly cancel can be off by a larger one. A member with unlike atoms of an element gives the sort that its note names. Unless the quantity names an element, that atom can be of another element from one member to the next, as the one that binds comes first. Outside metals each face has its own zero, its vacuum level, so a change of binding energy between faces includes that of their potentials, and spectra wouldn't show it as it stands. Members can differ in their site and coverage, and their own records have the known errors."], "members": [{"member": "AlN(10-10), with one NH₂ on each top Al and one H on each top N", "note": "1s of N in C9H24HfN3, bonded to 2 C and Hf; its sort is unchecked against measurements", "r²SCAN": 401.23, "HSE06": 401.24, "PBEsol": 401.35}, {"member": "Ge(100)-(2×1), with one H on each dimer atom", "note": "1s of N in C9H24HfN3, bonded to 2 C and Hf; its sort is unchecked against measurements", "r²SCAN": 402.63, "HSE06": 402.63, "PBEsol": 402.77}, {"member": "Ge(100)-(2×1), with one OH and one H on each dimer, and every OH on the same side of the row", "note": "1s of N in C9H24HfN3, bonded to 2 C and Hf; its sort is unchecked against measurements", "r²SCAN": 402.28, "HSE06": 402.31, "PBEsol": 402.43}, {"member": "Si(100)-(2×1), with one H on each dimer atom", "note": "1s of N in C9H24HfN3, bonded to 2 C and Hf; its sort is unchecked against measurements", "r²SCAN": 402.74, "HSE06": 402.78, "PBEsol": 402.9}, {"member": "Si(100)-(2×1), with one NH₂ and one H on each dimer, and every NH₂ on the same side of the row", "note": "1s of N in C9H24HfN3, bonded to 2 C and Hf; its sort is unchecked against measurements", "r²SCAN": 401.47, "HSE06": 401.49, "PBEsol": 401.62}, {"member": "Si(100)-(2×1), with one OH and one H on each dimer, and every OH on the same side of the row", "note": "1s of N in C9H24HfN3, bonded to 2 C and Hf; its sort is unchecked against measurements", "r²SCAN": 402.46, "HSE06": 402.5, "PBEsol": 402.59}, {"member": "Si(111), with one H on each top Si atom", "note": "1s of N in C9H24HfN3, bonded to 2 C and Hf; its sort is unchecked against measurements", "r²SCAN": 402.97, "HSE06": 402.98, "PBEsol": 403.14}, {"member": "Si₀.₅Ge₀.₅(100)-(2×1), with one H on each dimer atom", "note": "1s of N in C9H24HfN3, bonded to 2 C and Hf; its sort is unchecked against measurements", "r²SCAN": 402.7, "HSE06": 402.71, "PBEsol": 402.87}, {"member": "amorphous SiO₂ with 4.1 OH per nm²", "note": "1s of N in C9H24HfN3, bonded to 2 C and Hf; the mean of 2 at 403.30 and 1 at 403.67 in r²SCAN; its sort is unchecked against measurements", "r²SCAN": 403.42, "HSE06": 403.47, "PBEsol": 403.57}, {"member": "chlorinated α-Al₂O₃(0001), with 5.1 terminal Cl and 5.1 bridging OH per nm²", "note": "1s of N in C9H24HfN3, bonded to 2 C and Hf, and to Al of the surface; its own record has a doubt; its sort is unchecked against measurements", "r²SCAN": 405.29, "HSE06": 405.41, "PBEsol": 405.31}, {"member": "hydroxylated bixbyite In₂O₃(111), with 3.4 bridging OH per nm²", "note": "1s of N in C9H24HfN3, bonded to 2 C and Hf, and to In of the surface; its sort is unchecked against measurements", "r²SCAN": 401.95, "HSE06": 401.98, "PBEsol": 402.25}, {"member": "hydroxylated hexagonal La₂O₃(0001), with 10.0 OH per nm²", "note": "1s of N in C9H24HfN3, bonded to 2 C and Hf; its own record has a doubt; its sort is unchecked against measurements. Its energy was slow to settle, as La₂O₃'s is without a hole too.", "r²SCAN": 401.24, "HSE06": 401.29, "PBEsol": 401.37}, {"member": "hydroxylated monoclinic HfO₂(-111), with 2.3 terminal OH and 2.3 bridging OH per nm²", "note": "1s of N in C9H24HfN3, bonded to 2 C and Hf, and to Hf of the surface; its sort is unchecked against measurements", "r²SCAN": 402.98, "HSE06": 403.08, "PBEsol": 403.12}, {"member": "hydroxylated monoclinic HfO₂(001), with 7.6 bridging OH per nm²", "note": "1s of N in C9H24HfN3, bonded to 2 C and Hf, and to Hf of the surface; its sort is unchecked against measurements", "r²SCAN": 402.74, "HSE06": 402.86, "PBEsol": 402.88}, {"member": "hydroxylated monoclinic ZrO₂(-111), with 2.3 terminal OH, 2.3 bridging OH and 2.3 H₂O per nm²", "note": "1s of N in C9H24HfN3, bonded to 2 C and Hf, and to Zr of the surface; its own record has a doubt; its sort is unchecked against measurements", "r²SCAN": 402.48, "HSE06": 402.58, "PBEsol": 402.64}, {"member": "hydroxylated monoclinic ZrO₂(-111), with 4.5 bridging OH per nm²", "note": "1s of N in C9H24HfN3, bonded to 2 C and Hf, and to Zr of the surface; its sort is unchecked against measurements", "r²SCAN": 402.52, "HSE06": 402.61, "PBEsol": 402.69}, {"member": "hydroxylated wurtzite ZnO(10-10), with 3.0 terminal OH, 3.0 bridging OH and 3.0 H₂O per nm²", "note": "1s of N in C9H24HfN3, bonded to 2 C and Hf; its sort is unchecked against measurements", "r²SCAN": 401.77, "HSE06": 401.85, "PBEsol": 401.9}, {"member": "hydroxylated α-Al₂O₃(0001), with 15.3 bridging OH per nm²", "note": "1s of N in C9H24HfN3, bonded to 2 C and Hf; its own record has a doubt; its sort is unchecked against measurements", "r²SCAN": 401.33, "HSE06": 401.34, "PBEsol": 401.51}, {"member": "hydroxylated α-Al₂O₃(0001), with 5.1 terminal OH and 5.1 bridging OH per nm²", "note": "1s of N in C9H24HfN3, bonded to 2 C and Hf; its sort is unchecked against measurements", "r²SCAN": 402.45, "HSE06": 402.49, "PBEsol": 402.57}, {"member": "hydroxylated β-Ga₂O₃(010), with 5.8 terminal OH and 5.8 bridging OH per nm²", "note": "1s of N in C9H24HfN3, bonded to 2 C and Hf; its sort is unchecked against measurements", "r²SCAN": 401.77, "HSE06": 401.81, "PBEsol": 401.92}, {"member": "α-cristobalite SiO₂(101) with 4.9 NH₂ per nm²", "note": "1s of N in C9H24HfN3, bonded to 2 C and Hf; the mean of 2 at 401.67 and 1 at 402.03 in r²SCAN; its sort is unchecked against measurements", "r²SCAN": 401.79, "HSE06": 401.84, "PBEsol": 401.99}, {"member": "α-cristobalite SiO₂(101) with 4.9 single silanols per nm²", "note": "1s of N in C9H24HfN3, bonded to 2 C and Hf; its own record has a doubt; its sort is unchecked against measurements", "r²SCAN": 402.93, "HSE06": 402.99, "PBEsol": 403.12}, {"member": "β-Si₃N₄(0001) with 6.0 NH₂ and 6.0 NH per nm²", "note": "1s of N in C9H24HfN3, bonded to 2 C and Hf; its sort is unchecked against measurements", "r²SCAN": 401.28, "HSE06": 401.32, "PBEsol": 401.46}], "agreement": {"margin": 0.1, "all methods": {"on_each_member's_sign": {"agree": 23, "disagree": 0}, "on_each_pair's_order": {"agree": 228, "disagree": 0, "too_close_to_tell": 25}}, "HSE06 against r²SCAN": {"on_each_member's_sign": {"agree": 23, "disagree": 0}, "on_each_pair's_order": {"agree": 228, "disagree": 0, "too_close_to_tell": 25}, "mean_difference": 0.0496, "mean_absolute_difference_as_percent_of_the_mean_size": 0.0, "mean_absolute_difference_in_changes_between_members_as_percent_of_their_mean_size": 4.2}, "PBEsol against r²SCAN": {"on_each_member's_sign": {"agree": 23, "disagree": 0}, "on_each_pair's_order": {"agree": 230, "disagree": 0, "too_close_to_tell": 23}, "mean_difference": 0.154, "mean_absolute_difference_as_percent_of_the_mean_size": 0.0, "mean_absolute_difference_in_changes_between_members_as_percent_of_their_mean_size": 4.8}}}, {"quantity": "C 1s binding energy from the clean face's vacuum level, in eV", "methods_and_checks": ["Plane-wave PAW DFT in VASP 6.6.1, as the difference of total energies with and without a core hole, corrected on a surface for the hole's periodic images. Each functional takes the same structure, which r²SCAN+rVV10 in our DFT code relaxed, mostly from a learned potential's proposal. Each element's binding energies are tied to one measured line, so the functionals' agreement on their size shows little, and it's their changes between members that test them. The runs have a frozen core, and on our test molecules r²SCAN's 2p shifts of Al, Si, P and S were on average 6 to 7% larger than all-electron PySCF's, by up to 0.6 eV, and some metals' were off by as large a share or more. A small shift whose initial- and final-state parts nearly cancel can be off by a larger one. A member with unlike atoms of an element gives the sort that its note names. Unless the quantity names an element, that atom can be of another element from one member to the next, as the one that binds comes first. Outside metals each face has its own zero, its vacuum level, so a change of binding energy between faces includes that of their potentials, and spectra wouldn't show it as it stands. Members can differ in their site and coverage, and their own records have the known errors."], "members": [{"member": "AlN(10-10), with one NH₂ on each top Al and one H on each top N", "note": "1s of C in C9H24HfN3, bonded to 2 H, N and C; its sort is unchecked against measurements", "r²SCAN": 289.24, "HSE06": 289.27, "PBEsol": 289.21}, {"member": "Ge(100)-(2×1), with one H on each dimer atom", "note": "1s of C in C9H24HfN3, bonded to 3 H and N; its sort is unchecked against measurements", "r²SCAN": 290.15, "HSE06": 290.16, "PBEsol": 290.07}, {"member": "Ge(100)-(2×1), with one OH and one H on each dimer, and every OH on the same side of the row", "note": "1s of C in C9H24HfN3, bonded to 3 H and N; its sort is unchecked against measurements", "r²SCAN": 290.45, "HSE06": 290.47, "PBEsol": 290.41}, {"member": "Si(100)-(2×1), with one H on each dimer atom", "note": "1s of C in C9H24HfN3, bonded to 3 H and N; its sort is unchecked against measurements", "r²SCAN": 290.36, "HSE06": 290.37, "PBEsol": 290.29}, {"member": "Si(100)-(2×1), with one NH₂ and one H on each dimer, and every NH₂ on the same side of the row", "note": "1s of C in C9H24HfN3, bonded to 3 H and N; its sort is unchecked against measurements", "r²SCAN": 289.64, "HSE06": 289.66, "PBEsol": 289.62}, {"member": "Si(100)-(2×1), with one OH and one H on each dimer, and every OH on the same side of the row", "note": "1s of C in C9H24HfN3, bonded to 2 H, N and C; its sort is unchecked against measurements", "r²SCAN": 290.05, "HSE06": 290.11, "PBEsol": 290.02}, {"member": "Si(111), with one H on each top Si atom", "note": "1s of C in C9H24HfN3, bonded to 3 H and N; its sort is unchecked against measurements", "r²SCAN": 290.64, "HSE06": 290.64, "PBEsol": 290.59}, {"member": "Si₀.₅Ge₀.₅(100)-(2×1), with one H on each dimer atom", "note": "1s of C in C9H24HfN3, bonded to 3 H and N; its sort is unchecked against measurements", "r²SCAN": 290.29, "HSE06": 290.3, "PBEsol": 290.22}, {"member": "amorphous SiO₂ with 4.1 OH per nm²", "note": "1s of C in C9H24HfN3, bonded to 3 H and N; its sort is unchecked against measurements", "r²SCAN": 291.12, "HSE06": 291.15, "PBEsol": 291.07}, {"member": "chlorinated α-Al₂O₃(0001), with 5.1 terminal Cl and 5.1 bridging OH per nm²", "note": "1s of C in C9H24HfN3, bonded to 3 H and N; its own record has a doubt; its sort is unchecked against measurements", "r²SCAN": 292.17, "HSE06": 292.22, "PBEsol": 291.99}, {"member": "hydroxylated bixbyite In₂O₃(111), with 3.4 bridging OH per nm²", "note": "1s of C in C9H24HfN3, bonded to 3 H and N; the mean of 1 at 289.51 and 2 at 289.75 in r²SCAN; its sort is unchecked against measurements", "r²SCAN": 289.67, "HSE06": 289.66, "PBEsol": 289.74}, {"member": "hydroxylated hexagonal La₂O₃(0001), with 10.0 OH per nm²", "note": "1s of C in C9H24HfN3, bonded to 2 H, N and C; its own record has a doubt; its sort is unchecked against measurements. Its energy was slow to settle, as La₂O₃'s is without a hole too.", "r²SCAN": 289.41, "HSE06": 289.45, "PBEsol": 289.36}, {"member": "hydroxylated monoclinic HfO₂(-111), with 2.3 terminal OH and 2.3 bridging OH per nm²", "note": "1s of C in C9H24HfN3, bonded to 3 H and N; its sort is unchecked against measurements", "r²SCAN": 290.67, "HSE06": 290.71, "PBEsol": 290.64}, {"member": "hydroxylated monoclinic HfO₂(001), with 7.6 bridging OH per nm²", "note": "1s of C in C9H24HfN3, bonded to 3 H and N; its sort is unchecked against measurements", "r²SCAN": 290.1, "HSE06": 290.16, "PBEsol": 290.03}, {"member": "hydroxylated monoclinic ZrO₂(-111), with 2.3 terminal OH, 2.3 bridging OH and 2.3 H₂O per nm²", "note": "1s of C in C9H24HfN3, bonded to 2 H, N and C; its own record has a doubt; its sort is unchecked against measurements", "r²SCAN": 290.0, "HSE06": 290.04, "PBEsol": 290.03}, {"member": "hydroxylated monoclinic ZrO₂(-111), with 4.5 bridging OH per nm²", "note": "1s of C in C9H24HfN3, bonded to 3 H and N; its sort is unchecked against measurements", "r²SCAN": 290.27, "HSE06": 290.3, "PBEsol": 290.26}, {"member": "hydroxylated wurtzite ZnO(10-10), with 3.0 terminal OH, 3.0 bridging OH and 3.0 H₂O per nm²", "note": "1s of C in C9H24HfN3, bonded to 3 H and N; the mean of 2 at 289.55 and 1 at 290.18 in r²SCAN; its sort is unchecked against measurements", "r²SCAN": 289.76, "HSE06": 289.84, "PBEsol": 289.69}, {"member": "hydroxylated α-Al₂O₃(0001), with 15.3 bridging OH per nm²", "note": "1s of C in C9H24HfN3, bonded to 3 H and N; its own record has a doubt; its sort is unchecked against measurements", "r²SCAN": 289.3, "HSE06": 289.31, "PBEsol": 289.28}, {"member": "hydroxylated α-Al₂O₃(0001), with 5.1 terminal OH and 5.1 bridging OH per nm²", "note": "1s of C in C9H24HfN3, bonded to 3 H and N; its sort is unchecked against measurements", "r²SCAN": 290.36, "HSE06": 290.39, "PBEsol": 290.28}, {"member": "hydroxylated β-Ga₂O₃(010), with 5.8 terminal OH and 5.8 bridging OH per nm²", "note": "1s of C in C9H24HfN3, bonded to 2 H, N and C; its sort is unchecked against measurements", "r²SCAN": 289.84, "HSE06": 289.89, "PBEsol": 289.82}, {"member": "α-cristobalite SiO₂(101) with 4.9 NH₂ per nm²", "note": "1s of C in C9H24HfN3, bonded to 2 H, N and C; its sort is unchecked against measurements", "r²SCAN": 289.84, "HSE06": 289.87, "PBEsol": 289.85}, {"member": "α-cristobalite SiO₂(101) with 4.9 single silanols per nm²", "note": "1s of C in C9H24HfN3, bonded to 3 H and N; its own record has a doubt; its sort is unchecked against measurements", "r²SCAN": 290.55, "HSE06": 290.58, "PBEsol": 290.49}, {"member": "β-Si₃N₄(0001) with 6.0 NH₂ and 6.0 NH per nm²", "note": "1s of C in C9H24HfN3, bonded to 2 H, N and C; its sort is unchecked against measurements", "r²SCAN": 289.44, "HSE06": 289.46, "PBEsol": 289.46}], "agreement": {"margin": 0.1, "all methods": {"on_each_member's_sign": {"agree": 23, "disagree": 0}, "on_each_pair's_order": {"agree": 226, "disagree": 0, "too_close_to_tell": 27}}, "HSE06 against r²SCAN": {"on_each_member's_sign": {"agree": 23, "disagree": 0}, "on_each_pair's_order": {"agree": 230, "disagree": 0, "too_close_to_tell": 23}, "mean_difference": 0.03, "mean_absolute_difference_as_percent_of_the_mean_size": 0.0, "mean_absolute_difference_in_changes_between_members_as_percent_of_their_mean_size": 3.4}, "PBEsol against r²SCAN": {"on_each_member's_sign": {"agree": 23, "disagree": 0}, "on_each_pair's_order": {"agree": 226, "disagree": 0, "too_close_to_tell": 27}, "mean_difference": -0.0391, "mean_absolute_difference_as_percent_of_the_mean_size": 0.0, "mean_absolute_difference_in_changes_between_members_as_percent_of_their_mean_size": 7.4}}}, {"quantity": "shift from the substrate's own line, of a surface atom that the species has changed, in eV", "methods_and_checks": ["Plane-wave PAW DFT in VASP 6.6.1, as the difference of total energies with and without a core hole, corrected on a surface for the hole's periodic images. Each functional takes the same structure, which r²SCAN+rVV10 in our DFT code relaxed, mostly from a learned potential's proposal. Each element's binding energies are tied to one measured line, so the functionals' agreement on their size shows little, and it's their changes between members that test them. The runs have a frozen core, and on our test molecules r²SCAN's 2p shifts of Al, Si, P and S were on average 6 to 7% larger than all-electron PySCF's, by up to 0.6 eV, and some metals' were off by as large a share or more. A small shift whose initial- and final-state parts nearly cancel can be off by a larger one. A member with unlike atoms of an element gives the sort that its note names. Unless the quantity names an element, that atom can be of another element from one member to the next, as the one that binds comes first. Outside metals each face has its own zero, its vacuum level, so a change of binding energy between faces includes that of their potentials, and spectra wouldn't show it as it stands. Members can differ in their site and coverage, and their own records have the known errors."], "members": [{"member": "AlN(10-10), with one NH₂ on each top Al and one H on each top N", "note": "1s of surface N bonded to H and Al, and to Hf of the species; its sort is unchecked against measurements", "r²SCAN": -0.81, "HSE06": -0.85, "PBEsol": -0.77}, {"member": "Ge(100)-(2×1), with one H on each dimer atom", "note": "3d5/2 of surface Ge bonded to 3 Ge, and to Hf of the species; its sort is unchecked against measurements", "r²SCAN": -0.38, "HSE06": -0.34, "PBEsol": -0.35}, {"member": "Si(100)-(2×1), with one H on each dimer atom", "note": "2p3/2 of surface Si bonded to 3 Si, and to Hf of the species; its sort is unchecked against measurements", "r²SCAN": -0.34, "HSE06": -0.3, "PBEsol": -0.3}, {"member": "Si(111), with one H on each top Si atom", "note": "2p3/2 of surface Si bonded to 3 Si, and to Hf of the species; its sort is unchecked against measurements", "r²SCAN": -0.39, "HSE06": -0.35, "PBEsol": -0.34}, {"member": "Si₀.₅Ge₀.₅(100)-(2×1), with one H on each dimer atom", "note": "2p3/2 of surface Si bonded to 3 Ge, and to Hf of the species; its sort is unchecked against measurements", "r²SCAN": -0.39, "HSE06": -0.35, "PBEsol": -0.34}, {"member": "amorphous SiO₂ with 4.1 OH per nm²", "note": "1s of surface O bonded to Si, and to Hf of the species; its sort is unchecked against measurements", "r²SCAN": -1.46, "HSE06": -1.44, "PBEsol": -1.4}, {"member": "chlorinated α-Al₂O₃(0001), with 5.1 terminal Cl and 5.1 bridging OH per nm²", "note": "1s of surface O bonded to 3 Al, and to Hf of the species; its own record has a doubt; its sort is unchecked against measurements", "r²SCAN": -0.31, "HSE06": -0.3, "PBEsol": -0.32}, {"member": "hydroxylated bixbyite In₂O₃(111), with 3.4 bridging OH per nm²", "note": "3d5/2 of surface In bonded to 5 O, and to N of the species; its sort is unchecked against measurements", "r²SCAN": 0.01, "HSE06": 0.0, "PBEsol": 0.02}, {"member": "hydroxylated hexagonal La₂O₃(0001), with 10.0 OH per nm²", "note": "1s of surface O bonded to 2 La, and to Hf of the species; its own record has a doubt; its sort is unchecked against measurements. Its energy was slow to settle, as La₂O₃'s is without a hole too.", "r²SCAN": 0.64, "HSE06": 0.66, "PBEsol": 0.53}, {"member": "hydroxylated monoclinic HfO₂(-111), with 2.3 terminal OH and 2.3 bridging OH per nm²", "note": "4f7/2 of surface Hf bonded to 6 O, and to N of the species; its sort is unchecked against measurements", "r²SCAN": -0.04, "HSE06": -0.01, "PBEsol": -0.06}, {"member": "hydroxylated monoclinic HfO₂(001), with 7.6 bridging OH per nm²", "note": "1s of surface O bonded to 2 Hf, and to Hf of the species; its sort is unchecked against measurements", "r²SCAN": -0.46, "HSE06": -0.47, "PBEsol": -0.46}, {"member": "hydroxylated monoclinic ZrO₂(-111), with 2.3 terminal OH, 2.3 bridging OH and 2.3 H₂O per nm²", "note": "1s of surface O bonded to H and Zr, and to Hf of the species; its own record has a doubt; its sort is unchecked against measurements", "r²SCAN": 1.62, "HSE06": 1.61, "PBEsol": 1.48}, {"member": "hydroxylated monoclinic ZrO₂(-111), with 4.5 bridging OH per nm²", "note": "3d5/2 of surface Zr bonded to 6 O, and to N of the species; its sort is unchecked against measurements", "r²SCAN": -0.04, "HSE06": 0.0, "PBEsol": -0.04}, {"member": "hydroxylated wurtzite ZnO(10-10), with 3.0 terminal OH, 3.0 bridging OH and 3.0 H₂O per nm²", "note": "1s of surface O bonded to H and Zn, and to Hf of the species; the mean of 1 at 0.50 and 1 at 1.51 in r²SCAN; its sort is unchecked against measurements", "r²SCAN": 1.01, "HSE06": 1.04, "PBEsol": 0.89}, {"member": "hydroxylated α-Al₂O₃(0001), with 15.3 bridging OH per nm²", "note": "1s of surface O bonded to 2 Al, and to Hf of the species; its own record has a doubt; its sort is unchecked against measurements", "r²SCAN": -0.78, "HSE06": -0.75, "PBEsol": -0.75}, {"member": "hydroxylated α-Al₂O₃(0001), with 5.1 terminal OH and 5.1 bridging OH per nm²", "note": "1s of surface O bonded to Al, and to Hf of the species; its sort is unchecked against measurements", "r²SCAN": -1.55, "HSE06": -1.54, "PBEsol": -1.51}, {"member": "hydroxylated β-Ga₂O₃(010), with 5.8 terminal OH and 5.8 bridging OH per nm²", "note": "1s of surface O bonded to 2 Ga, and to Hf of the species; its sort is unchecked against measurements", "r²SCAN": -0.45, "HSE06": -0.45, "PBEsol": -0.44}, {"member": "α-cristobalite SiO₂(101) with 4.9 single silanols per nm²", "note": "1s of surface O bonded to Si, and to Hf of the species; its own record has a doubt; its sort is unchecked against measurements", "r²SCAN": -1.64, "HSE06": -1.64, "PBEsol": -1.58}, {"member": "β-Si₃N₄(0001) with 6.0 NH₂ and 6.0 NH per nm²", "note": "1s of surface N bonded to H and Si, and to Hf of the species; its sort is unchecked against measurements", "r²SCAN": -0.15, "HSE06": -0.12, "PBEsol": -0.14}], "agreement": {"margin": 0.1, "all methods": {"on_each_member's_sign": {"agree": 16, "disagree": 0, "too_close_to_tell": 3}, "on_each_pair's_order": {"agree": 146, "disagree": 0, "too_close_to_tell": 25}}, "HSE06 against r²SCAN": {"on_each_member's_sign": {"agree": 16, "disagree": 0, "too_close_to_tell": 3}, "on_each_pair's_order": {"agree": 148, "disagree": 0, "too_close_to_tell": 23}, "mean_difference": 0.0163, "mean_absolute_difference_as_percent_of_the_mean_size": 3.6, "mean_absolute_difference_in_changes_between_members_as_percent_of_their_mean_size": 2.9}, "PBEsol against r²SCAN": {"on_each_member's_sign": {"agree": 16, "disagree": 0, "too_close_to_tell": 3}, "on_each_pair's_order": {"agree": 146, "disagree": 0, "too_close_to_tell": 25}, "mean_difference": 0.00158, "mean_absolute_difference_as_percent_of_the_mean_size": 6.7, "mean_absolute_difference_in_changes_between_members_as_percent_of_their_mean_size": 7.1}}}]}